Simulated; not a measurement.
{"material": "amorphous SiO₂/largely crystalline HfO₂ with an oxide layer of 50% La and 50% Ra", "family": "dipole layers between amorphous silica and largely crystalline hafnia", "design": {"dopant": "La", "codopant": "Ra", "share": 50}, "added_cations_1e14_per_cm2": {"La": 3.63, "Ra": 3.63}, "method": "Learned potentials made this structure. NEP89 quenched the two films, and PET-MAD relaxed them, and then, with every mass set to 25 u, melted the middle of the stack at 5000 K, held it at 3200 K for 4.5 ps, cooled it to 1400 K in 9 ps and then to 100 K, and relaxed it. r²SCAN at 500 eV (PAW, Γ point, dipole correction) then relaxed it for up to 12 steps, towards 0.12 eV/Å. Atoms tagged 0 stayed where the potentials put them, and those tagged 2 moved as one body. The undoped stacks' and crystalline oxides' values were calculated beforehand in the DFT code, with the same PAW files. A threshold shift is the vacuum step of a blank, which is the same stack with a layer of HfO₂, less this stack's.", "check_against_measurements": "This method missed its check: for six elements, differences between mean shifts were 0.32 V off, where 0.25 was allowed and predicting no change gives 0.44. That supports a large change's direction, and not its size. The other quantities are unchecked. No measured shift was compared for Ra.", "limits": "There is no silicon channel, gate metal or fixed charge, and the layer was put at the interface by hand. The potentials have no explicit long-range electrostatics. PET-MAD's energies favour large dipoles more than r²SCAN's do, so it probably exaggerates differences between layers. The slab's free faces can set its gap. The melt's height is fixed by an assumed volume for each oxide, which the added thickness mostly repeats.", "note": "This is one small glass. Its step scatters from glass to glass by 0.6 to 1.2 V, depending on the layer, so only the mean of many is a prediction. A state's shares are as the DFT code divides it among the atoms, and another division would give other shares.", "zero_of_the_shifts": "The blank only adds HfO₂ to HfO₂, which should shift nothing, yet its vacuum step lies 0.26 ± 0.05 V from that of the stack with no layer, for an unknown cause. So the zero of these shifts is unsure by about that much, and those from the blank were mostly more negative than the measured ones.", "threshold_shift_of_all_cells_V": {"mean": -1.103, "standard_error": 0.084, "cells": 127, "mean_from_the_stack_with_no_layer": -0.842}, "r2SCAN": {"vacuum_step_hafnia_less_silica_eV": -2.4, "slab_gap_eV": 2.819, "highest_filled_state_shares": {"O": 0.93, "Si": 0.04, "Hf": 0.0, "La": 0.0, "Ra": 0.02}, "lowest_empty_state_shares": {"O": 0.39, "Si": 0.0, "Hf": 0.61, "La": 0.0, "Ra": 0.0}, "threshold_shift_V": 1.105, "largest_force_left_eV_per_angstrom": 0.098, "dopants": {"La": {"effective_coordination_number": 4.34, "oxygen_bond_angstrom": 2.35, "share_of_its_oxygens_on_Si": 0.5, "share_of_its_oxygens_on_Hf": 0.61}, "Ra": {"effective_coordination_number": 4.61, "oxygen_bond_angstrom": 2.743, "share_of_its_oxygens_on_Si": 0.53, "share_of_its_oxygens_on_Hf": 0.4}}, "Si_O_Si_bridges": 40, "oxygens_on_one_Si": 16, "O_O_bonds": 0}, "structure_from_the_learned_potentials": {"cell_angstrom": [10.5, 10.5, 30.0], "elements": "O O Si O O O O Si O O O Si O O O Si O Si Si O O O O O O O Si O Si Si O O O Si O O Si O Si O Si O O O O Si O O Si O Si O O O O Si O O Si O O Si Si O O Si Si O Si Si O O O O Hf O O O O O O O O O Hf Hf O Hf Hf O O Hf O Hf O O O Hf O Hf Hf O O O O O O Hf Hf O O O Hf Hf O O Hf O Hf O O Hf O O O Hf O O O O Hf Hf O Hf O O O Hf O O O O Hf Hf O O La Ra O O O La Ra O O Ra Ra O O La O La", "tags": "100010011000011001001011001001101010111110011001111100111000010011110011221211122212221211122112112121212221221112121211222212211112221121112121111111111111111111", "positions_angstrom": [[6.344, 9.336, 9.899], [10.329, 9.98, 5.539], [3.38, 1.358, 6.242], [6.757, 5.049, 8.436], [1.036, 9.183, 9.735], [6.169, 8.656, 5.739], [4.841, 9.188, 7.921], [4.036, 0.982, 14.306], [7.153, 1.694, 16.205], [3.032, 5.545, 5.314], [8.821, 7.913, 5.615], [7.364, 7.682, 6.282], [7.902, 3.769, 6.467], [8.96, 8.044, 13.403], [2.322, 2.303, 9.938], [0.332, 0.782, 6.357], [10.494, 8.426, 7.647], [3.824, 2.235, 9.261], [10.331, 9.633, 8.736], [9.469, 2.91, 8.463], [4.851, 8.886, 16.404], [4.723, 3.605, 9.063], [6.391, 4.639, 11.038], [4.782, 0.973, 9.827], [10.488, 4.592, 6.759], [1.016, 7.548, 5.348], [0.984, 1.75, 10.746], [3.54, 8.05, 5.976], [9.413, 3.357, 6.902], [1.052, 0.669, 14.71], [1.981, 4.31, 13.411], [0.295, 0.471, 7.961], [2.568, 0.218, 14.166], [10.304, 8.426, 6.017], [4.406, 5.124, 14.043], [1.853, 0.997, 5.922], [2.076, 9.425, 10.943], [2.711, 8.599, 17.947], [8.619, 1.768, 9.239], [0.681, 2.18, 14.243], [3.361, 3.936, 14.228], [9.912, 2.078, 6.035], [6.963, 6.157, 5.979], [8.007, 0.347, 8.439], [0.888, 4.867, 9.247], [3.625, 4.202, 6.08], [1.872, 6.428, 7.479], [5.213, 10.469, 13.802], [7.63, 9.226, 8.851], [3.929, 2.468, 13.655], [6.293, 3.98, 9.624], [1.968, 8.263, 12.031], [3.558, 1.579, 7.849], [3.666, 2.724, 5.39], [9.886, 4.538, 13.449], [4.808, 9.888, 9.42], [1.633, 0.421, 11.455], [4.324, 0.111, 5.775], [2.386, 6.914, 5.996], [5.187, 4.408, 6.447], [7.48, 7.823, 7.882], [9.282, 9.07, 14.612], [4.714, 9.126, 6.32], [2.556, 3.998, 7.303], [10.432, 10.157, 14.125], [4.26, 9.078, 17.883], [0.564, 3.483, 13.281], [7.263, 2.564, 9.668], [6.7, 4.818, 6.824], [1.29, 4.928, 7.715], [3.622, 9.284, 10.337], [9.038, 9.032, 9.652], [6.362, 5.79, 24.622], [1.111, 8.544, 22.861], [4.718, 3.6, 20.04], [1.103, 5.817, 22.67], [8.639, 9.896, 19.945], [9.864, 1.994, 20.879], [7.176, 9.676, 17.618], [4.615, 8.546, 22.85], [4.614, 0.571, 22.664], [6.362, 0.54, 24.617], [2.395, 6.949, 15.383], [2.859, 5.792, 24.616], [9.864, 9.664, 23.159], [8.11, 1.827, 24.254], [3.245, 2.015, 20.158], [8.11, 7.076, 24.252], [1.252, 1.244, 20.569], [5.169, 3.164, 18.155], [4.505, 5.471, 19.226], [4.611, 1.829, 24.248], [4.61, 3.295, 22.859], [4.631, 0.469, 20.488], [6.152, 4.738, 21.07], [9.861, 8.229, 24.686], [8.275, 7.048, 19.026], [7.297, 3.322, 17.335], [6.359, 8.232, 24.673], [4.747, 6.626, 20.741], [4.611, 7.081, 24.243], [6.339, 9.969, 20.954], [6.359, 2.981, 24.683], [6.842, 4.765, 16.158], [1.107, 3.292, 22.858], [9.858, 5.787, 24.622], [8.117, 8.541, 22.861], [1.871, 8.566, 19.712], [9.856, 4.411, 23.152], [9.858, 2.979, 24.679], [7.806, 9.877, 14.713], [2.801, 7.187, 20.841], [7.97, 5.72, 20.468], [2.858, 4.412, 23.152], [2.969, 4.492, 21.066], [2.865, 8.231, 24.673], [7.177, 8.638, 19.378], [9.865, 0.539, 24.631], [9.886, 3.392, 19.023], [6.61, 7.291, 20.914], [2.859, 2.98, 24.679], [2.864, 9.664, 23.148], [8.117, 0.565, 22.674], [4.612, 5.816, 22.666], [9.878, 4.831, 20.915], [1.11, 1.828, 24.251], [2.866, 0.54, 24.615], [9.365, 3.64, 17.141], [6.013, 1.995, 20.537], [4.341, 0.105, 18.488], [6.304, 10.474, 15.956], [6.361, 4.413, 23.153], [8.108, 3.288, 22.859], [1.108, 7.078, 24.25], [0.621, 10.096, 19.73], [8.394, 1.752, 18.717], [8.109, 5.816, 22.67], [1.304, 5.605, 20.481], [0.557, 7.175, 19.49], [2.864, 9.992, 21.011], [1.107, 0.569, 22.67], [5.041, 8.211, 19.066], [6.368, 9.664, 23.148], [7.963, 1.151, 20.568], [0.824, 1.915, 18.722], [1.119, 0.674, 16.319], [6.913, 9.106, 12.583], [0.164, 6.07, 16.372], [7.914, 4.213, 19.207], [9.909, 1.245, 10.221], [1.072, 4.547, 18.83], [2.906, 2.094, 17.402], [0.281, 6.225, 11.145], [4.427, 1.086, 15.88], [9.686, 8.606, 16.099], [4.575, 5.846, 16.68], [7.026, 5.024, 13.43], [5.771, 7.57, 13.29], [2.973, 3.734, 15.808], [3.453, 7.95, 13.937], [0.556, 2.931, 11.742], [9.691, 0.018, 17.693]]}, "structure_after_r2SCAN": {"cell_angstrom": [10.5, 10.5, 30.0], "elements": "O O Si O O O O Si O O O Si O O O Si O Si Si O O O O O O O Si O Si Si O O O Si O O Si O Si O Si O O O O Si O O Si O Si O O O O Si O O Si O O Si Si O O Si Si O Si Si O O O O Hf O O O O O O O O O Hf Hf O Hf Hf O O Hf O Hf O O O Hf O Hf Hf O O O O O O Hf Hf O O O Hf Hf O O Hf O Hf O O Hf O O O Hf O O O O Hf Hf O Hf O O O Hf O O O O Hf Hf O O La Ra O O O La Ra O O Ra Ra O O La O La", "tags": "100010011000011001001011001001101010111110011001111100111000010011110011221211122212221211122112112121212221221112121211222212211112221121112121111111111111111111", "positions_angstrom": [[6.351, 9.359, 9.897], [10.329, 9.98, 5.539], [3.38, 1.358, 6.242], [6.757, 5.049, 8.436], [1.036, 9.192, 9.736], [6.169, 8.656, 5.739], [4.841, 9.188, 7.921], [4.19, 1.126, 14.318], [7.289, 1.845, 16.311], [3.032, 5.545, 5.314], [8.821, 7.913, 5.615], [7.364, 7.682, 6.282], [7.902, 3.769, 6.467], [9.086, 8.144, 13.552], [2.316, 2.317, 9.929], [0.332, 0.782, 6.357], [10.494, 8.426, 7.647], [3.821, 2.242, 9.262], [10.331, 9.633, 8.736], [9.469, 2.91, 8.463], [4.996, 9.082, 16.508], [4.723, 3.605, 9.063], [6.391, 4.622, 11.042], [4.787, 0.985, 9.82], [10.488, 4.592, 6.759], [1.016, 7.548, 5.348], [0.971, 1.781, 10.741], [3.54, 8.05, 5.976], [9.413, 3.357, 6.902], [1.207, 0.802, 14.749], [2.124, 4.334, 13.262], [0.295, 0.471, 7.961], [2.718, 0.365, 14.193], [10.304, 8.426, 6.017], [4.466, 5.286, 14.013], [1.853, 0.997, 5.922], [2.075, 9.467, 10.937], [2.862, 8.662, 18.076], [8.61, 1.773, 9.229], [0.797, 2.283, 14.244], [3.462, 4.063, 14.177], [9.912, 2.078, 6.035], [6.963, 6.157, 5.979], [7.997, 0.354, 8.42], [0.891, 4.851, 9.24], [3.625, 4.202, 6.08], [1.872, 6.428, 7.479], [5.37, 10.622, 13.825], [7.627, 9.238, 8.844], [4.105, 2.604, 13.66], [6.287, 3.978, 9.626], [1.991, 8.33, 12.049], [3.558, 1.579, 7.849], [3.666, 2.724, 5.39], [10.05, 4.644, 13.518], [4.814, 9.898, 9.421], [1.618, 0.454, 11.453], [4.324, 0.111, 5.775], [2.386, 6.914, 5.996], [5.187, 4.408, 6.447], [7.48, 7.823, 7.882], [9.411, 9.232, 14.701], [4.714, 9.126, 6.32], [2.556, 3.998, 7.303], [10.583, 10.279, 14.19], [4.376, 9.242, 17.975], [0.678, 3.556, 13.25], [7.253, 2.557, 9.649], [6.7, 4.818, 6.824], [1.29, 4.928, 7.715], [3.61, 9.312, 10.32], [9.031, 9.049, 9.653], [6.466, 6.12, 24.683], [1.216, 8.874, 22.922], [4.848, 3.881, 20.075], [1.208, 6.147, 22.731], [8.804, 10.167, 20.066], [9.993, 2.299, 20.928], [7.314, 9.91, 17.71], [4.72, 8.876, 22.911], [4.719, 0.901, 22.726], [6.467, 0.87, 24.678], [2.477, 7.112, 15.281], [2.964, 6.122, 24.677], [9.969, 9.994, 23.22], [8.215, 2.157, 24.315], [3.402, 2.314, 20.217], [8.215, 7.406, 24.313], [1.378, 1.601, 20.576], [5.277, 3.387, 18.205], [4.64, 5.727, 19.256], [4.716, 2.159, 24.309], [4.715, 3.625, 22.92], [4.758, 0.763, 20.545], [6.26, 5.023, 21.138], [9.966, 8.559, 24.747], [8.394, 7.298, 19.079], [7.381, 3.542, 17.358], [6.464, 8.562, 24.734], [4.88, 6.906, 20.749], [4.716, 7.411, 24.304], [6.449, 10.254, 21.025], [6.464, 3.311, 24.744], [6.923, 4.915, 16.144], [1.212, 3.622, 22.92], [9.963, 6.117, 24.683], [8.222, 8.871, 22.922], [1.986, 8.911, 19.82], [9.961, 4.741, 23.213], [9.963, 3.309, 24.74], [7.957, 10.068, 14.774], [2.96, 7.499, 20.882], [8.094, 5.993, 20.516], [2.963, 4.742, 23.213], [3.045, 4.804, 21.121], [2.97, 8.561, 24.734], [7.342, 8.897, 19.472], [9.97, 0.869, 24.692], [10.011, 3.763, 19.011], [6.755, 7.562, 21.002], [2.964, 3.31, 24.74], [2.969, 9.994, 23.209], [8.222, 0.895, 22.735], [4.717, 6.146, 22.727], [9.981, 5.124, 21.022], [1.214, 2.158, 24.312], [2.971, 0.87, 24.676], [9.452, 3.874, 17.158], [6.146, 2.274, 20.586], [4.374, 0.281, 18.583], [6.44, 10.638, 16.004], [6.466, 4.743, 23.214], [8.213, 3.618, 22.92], [1.213, 7.408, 24.311], [0.833, 10.523, 19.588], [8.539, 2.012, 18.767], [8.214, 6.146, 22.731], [1.374, 5.981, 20.553], [0.532, 7.682, 19.984], [2.959, 10.31, 21.098], [1.212, 0.899, 22.731], [5.226, 8.442, 19.153], [6.473, 9.994, 23.209], [8.118, 1.446, 20.6], [1.048, 2.423, 18.796], [1.269, 0.864, 16.364], [7.092, 9.292, 12.604], [0.149, 6.129, 15.979], [8.008, 4.485, 19.249], [9.89, 1.262, 10.221], [1.015, 5.126, 18.818], [3.078, 2.294, 17.393], [0.345, 6.272, 11.161], [4.577, 1.25, 15.899], [9.794, 8.819, 16.205], [4.612, 6.065, 16.66], [7.072, 5.211, 13.42], [5.912, 7.755, 13.207], [3.026, 3.861, 15.748], [3.565, 8.039, 13.816], [0.526, 2.956, 11.737], [9.765, 0.274, 17.671]]}, "run_times": ["melt and quench of 2 cells with the learned potential PET-MAD, 64 runs (162 atoms): 2,928 to 5,736 s each on 4 vCPUs (AMD EPYC, Intel Xeon).", "r²SCAN relaxation, 128 runs (162 atoms): 255 to 2,929 s each on 16 vCPUs (AMD EPYC, Intel Xeon).", "HSE06 single point, 4 runs (162 atoms): 498 to 577 s each on 16 vCPUs (AMD EPYC)."]}